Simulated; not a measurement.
{"formula": "Be4Te3Se", "space_group": "P-4m2", "property": "point defect", "of": {"defect": "interstitial Te"}, "method": {"name": "r²SCAN supercell at one k-point, searched from several starting structures in PBEsol, corrected for its size, and set against HSE06's band edges", "program": "VASP 6.6.1, with our DFT code for the band edges and the permittivity, and pydefect 0.10.1 for the correction"}, "notes": ["Charges from +2 to −2 were calculated, in a supercell of 64 atoms whose images lie 11.1 Å apart. There, at one mean-value k-point, away from Γ, VASP relaxed 44 defect structures with PBEsol, and then, with r²SCAN, the best at each charge that the defect held. A relaxation stops, often at its first step in the second functional, once it is predicted to gain under 4 meV more in the first or 8 meV in the second, and that gain is counted. One that runs out of steps may have up to 50 meV left. The size correction (after Kumagai and Oba) uses a static permittivity of 8.1 to 8.2 by axis.", "Only its likeliest places were calculated, so a lower one may have been missed. Only the nearest neighbours are listed, so longer bonds may be left out. HSE06 often makes so wide a gap too narrow, by a few tenths of an eV or, in the widest, by over 2 eV, so levels may lie further from one edge or both than is given, and one just inside the true gap may be missed. The edges' error also passes into the formation energies of charged states, and of those with a shallow or localised carrier.", "Each charge's spin was chosen at a k-point that splits degenerate levels, and in PBEsol unless another came close there, so a higher one may be the true one.", "The remaining notes are on the crystal's structure and ground state.", "The gap in r²SCAN is typically 20 to 30% too narrow, by our tests.", "With spin–orbit coupling a gap in r²SCAN is usually too narrow, so it needn't be nearer the real one than the gap without."], "values": {"host_band_gap_eV": 2.63, "stable_charges": [0, -2], "transition_levels": [{"charges": "0/-2", "above_valence_band_eV": 2.13, "below_conduction_band_eV": 0.49}], "formation_energy_with_fermi_level_at_valence_band_top_eV": {"+2": 3.31, "+1": 3.12, "0": 2.97, "-2": 7.24}, "formation_energy_with_fermi_level_in_mid_gap_eV": 2.97, "growth_for_these_energies": {"favours_the_defect": "most", "chemical_potentials_from_elements_at_0_K_eV": {"Te": 0.0}, "in_equilibrium_with": ["the phases into which the crystal would decompose, in its place", "elemental Te"]}, "opposite_growth": {"chemical_potentials_from_elements_at_0_K_eV": {"Te": -0.93}, "in_equilibrium_with": ["the phases into which the crystal would decompose, in its place", "elemental Be", "solid BeTe from the Materials Project"], "adds_to_formation_energy_eV": 0.93}}, "structure": {"cell": {"a": 3.92, "c": 11.049}, "sites": [["Be", "2g", 0, 0.5, 0.13], ["Be", "2g", 0, 0.5, 0.6103], ["Te", "1a", 0, 0, 0], ["Te", "2f", 0.5, 0.5, 0.2595], ["Se", "1d", 0, 0, 0.5]], "relaxed_in": "r²SCAN", "starting_structure": "a calculated one, made by putting other elements into a structure from the Materials Project or the Crystallography Open Database and relaxing it with the learned potential PET-OMat"}, "ground_state": {"method": "r²SCAN", "program": "our DFT code", "energy_above_hull_meV_per_atom": 28, "magnetic_order": "none"}, "notes_on_the_results": {"notes": ["Aligned by the mean electrostatic potential, HSE06's valence-band top lies 0.30 eV below r²SCAN's, and its conduction-band bottom 0.03 eV above r²SCAN's, whose gap is 2.30 eV with the supercell's settings. These values leave out spin–orbit coupling, which narrows the ground state's gap by 0.28 eV. Unless it is said below, a deep level stays put while those edges move, so its depth changes by that edge's shift.", "The level (0/−2) takes more than one electron at once (negative U), and there the charge −1 lies 0.21 eV higher with its hole self-trapped (and its self-interaction taken out). No positive state was found to be stable in the gap (though the crossing (+1/0) lies only 0.15 eV inside the valence band).", "At a charge of −2, it has 4 Be at 2.44 to 2.52 Å, and one Se atom has moved 3.7 Å away from it. At a charge of 0, it has 4 Be at 2.35 to 2.46 Å, and one Se atom has moved 3.5 Å away from it.", "At a charge of +2 it or the atoms near it can rearrange, but the best such structure that was found misses being stable by 0.34 eV where it comes nearest: it has 3 Be at 2.46 to 2.52 Å and 1 Se at 2.55 Å, and one Se atom has moved 2.2 Å away from it.", "These energies put the crystal 28 meV per atom above its competing phases of other formulas, which is within the functional's error, so it is taken as level with them, which narrows the chemical potentials' range or fixes them.", "The following capture's numbers are only for information, and aren't settled, since one of its two states is never stable. At a charge of −1 the defect can capture an electron from the conduction-band bottom, which frees 0.70 eV. The atoms then move, and give 0.79 eV to phonons, which is more than that, so it gives off no light. Of that relaxation, 0.07 eV is the correction for the cell's size, mostly for the ions' polarisation beyond it. The motion and its forces are only those within the cell. By the forces that set off that motion, the phonons' mean energy is 29 meV, and so the Huang–Rhys factor is 27. The two states' parabolas cross 0.00 eV up, which is the classical barrier to capture without light. Any error in HSE06's gap passes into these energies. This capture is at the level (−1/−2), 1.92 eV above the valence-band top and 0.70 eV below the conduction-band bottom. That isn't among the levels above, since the state at a charge of −1 misses being stable by 0.21 eV where it comes nearest. In that state the hole traps itself. It is shared by two Se, which close from 2.90 to 2.63 Å and hold 34% and 24% of its orbital. Stiff modes rule the phonons' mean energy, so the Huang–Rhys factor is a lower bound.", "At charges of +2, 0 and −2, 14 of the structures began with this Te exchanged with a nearby Se. Low-lying results were relaxed at neighbouring charges too. The promising ones were relaxed with r²SCAN too, and were to count only where they lay over 0.05 eV below the best other structure. In VASP's runs with r²SCAN, those led to a lower structure than the rest of the search did, by 0.51 eV at 0 and 1.27 eV at −2. At 0 and −2 this Te has taken the place of one Se, and lies 0.01 to 0.14 Å from that site. So the defect is there really Te on Se's site, with an interstitial Se 3.66 Å away. At 0 that Se has 2 Be at 2.14 to 2.21 Å and 1 Se at 2.27 Å. No barrier between the forms was calculated, so a higher one may persist, with other levels. At +1 two structures with this Te sharing Se's site are about equally low, so which of them the defect takes is uncertain. The distortions that might trap a carrier at −2 were sought only on the Te and the atoms nearest it, which needn't include the displaced Se. Once this Te has the site of one Se, and that atom lies about 4.2 Å away or more, the two are taken as separate defects, and aren't counted here. In PBEsol such a pair lies below the structure that is counted, by about 0.2 eV at 0, with the Se 4.5 Å away. So there, and perhaps at other charges, the defect is only metastable. Once it has parted, its energies, levels and stable charges would be those two defects', and not these.", "With the Fermi level at the valence-band top, the formation energy is 5.32 eV at a charge of −1. By these runs that charge is never stable."], "on_the_method": {"known_error": "This sort of defect wasn't checked systematically, but donors' levels deeper than 0.1 eV were 0.4 eV from measured ones on average, and anion vacancies' 0.6 eV; formation energies were 0.5 eV off for Schottky and Frenkel pairs, nearly all in halides, and a like calculation of neutral oxygen vacancies was 0.8 eV off."}}, "run_times": {"this_property": ["Our DFT code, r²SCAN single point (8 atoms, 50 k-points): 6 s on 4 vCPUs (AMD EPYC).", "Our DFT code, HSE06 single point with band energies (8 atoms, 50 k-points, bands at 3 k-points): 40 s on 16 vCPUs (AMD EPYC).", "Our DFT code, r²SCAN single point with band energies (8 atoms, 128 k-points, bands at 4 k-points): 10 s on 4 vCPUs (AMD EPYC).", "Our DFT code, r²SCAN DFPT Γ-point phonons, permittivity and Born charges with their ground state (8 atoms, 100 k-points, further k-points of its own for the field's response): 30 s on 16 vCPUs (AMD EPYC).", "pydefect, finite-size charge corrections, 57 runs: 2 to 5 s each on 4 vCPUs (AMD EPYC), summing to 2.7 min.", "Its runs, timed or not, include those on the perfect crystal, and any on an element, but not those behind its hull of competing phases."]}}